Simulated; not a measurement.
{"formula": "CdZn3S4", "space_group": "P-43m", "property": "shifts of the vibrations at Γ with pressure", "method": {"name": "harmonic modes at Γ, from force constants by perturbation theory in r²SCAN, in cells with 2% less and more volume, with the shape and atoms relaxed", "program": "The DFT code, with our own scripts for the modes and their slopes", "known_error": "In our tests on 14 insulators without moments, half of 62 measured slopes, all under 10 cm⁻¹ per GPa, were met within 0.4, and nine in ten within 1.1."}, "notes": ["A Grüneisen parameter is −d ln ν/d ln V, and a slope is that times the frequency over the bulk modulus, both at zero pressure and 0 K.", "In our tests, two codes' Grüneisen parameters differed by up to 0.15 for lines above 170 cm⁻¹, and mostly by up to 0.4 for those from 90 to 150, and none under 90 was compared. For a line near 90 cm⁻¹ that pressure softens fast, they were −5.9 and −4.4.", "Polar modes are taken at their transverse frequencies.", "The remaining notes are on the crystal's structure and ground state.", "The gap in r²SCAN is typically 20 to 30% too narrow, by our tests."], "values": {"highest_mode_slope_cm-1_per_GPa": 5.3, "highest_mode_gruneisen_parameter": 1.19, "least_gruneisen_parameter_of_modes_from_50_cm-1": -1.1, "modes": [{"frequency_cm-1": 71, "symmetry": "T2", "allowed_in": "Raman and infrared", "gruneisen_parameter": -1.1, "slope_cm-1_per_GPa": -1.1, "kinetic_energy_and_motion": "Cd 49%, Zn 35%, S 15%"}, {"frequency_cm-1": 91, "symmetry": "T1", "allowed_in": "neither Raman nor infrared", "gruneisen_parameter": -0.7, "slope_cm-1_per_GPa": -0.8, "kinetic_energy_and_motion": "Zn 86%"}, {"frequency_cm-1": 196, "symmetry": "T2", "allowed_in": "Raman and infrared", "gruneisen_parameter": 1.1, "slope_cm-1_per_GPa": 3.0, "kinetic_energy_and_motion": "Zn 85%"}, {"frequency_cm-1": 259, "symmetry": "T2", "allowed_in": "Raman and infrared", "gruneisen_parameter": 1.78, "slope_cm-1_per_GPa": 6.3, "kinetic_energy_and_motion": "S 69%, Zn 26%; stretches Zn–S"}, {"frequency_cm-1": 288, "symmetry": "T1", "allowed_in": "neither Raman nor infrared", "gruneisen_parameter": 1.9, "slope_cm-1_per_GPa": 7.5, "kinetic_energy_and_motion": "S 86%; stretches Zn–S"}, {"frequency_cm-1": 304, "symmetry": "T2", "allowed_in": "Raman and infrared", "gruneisen_parameter": 1.65, "slope_cm-1_per_GPa": 6.8, "kinetic_energy_and_motion": "S 85%"}, {"frequency_cm-1": 311, "symmetry": "E", "allowed_in": "Raman", "gruneisen_parameter": 1.34, "slope_cm-1_per_GPa": 5.7, "kinetic_energy_and_motion": "S 100%; stretches Zn–S"}, {"frequency_cm-1": 324, "symmetry": "A1", "allowed_in": "Raman", "gruneisen_parameter": 1.19, "slope_cm-1_per_GPa": 5.3, "kinetic_energy_and_motion": "S 100%; stretches Cd–S"}], "bulk_modulus_GPa": 73}, "structure": {"cell": {"a": 5.511}, "sites": [["Cd", "1a", 0, 0, 0], ["Zn", "3c", 0, 0.5, 0.5], ["S", "4e", 0.2625, 0.2625, 0.2625]], "relaxed_in": "r²SCAN", "starting_structure": "a calculated one from the Materials Project"}, "ground_state": {"method": "r²SCAN", "program": "dft", "energy_above_hull_meV_per_atom": 18, "magnetic_order": "none"}, "notes_on_the_results": {"notes": ["A separate calculation of its harmonic spectrum, by frozen waves, found no imaginary mode at its own wavevectors."]}, "run_times": {"this_property": ["r²SCAN relaxation in a fixed cell, 3 runs (8 atoms, 256 k-points, 2 steps): 10 to 12 s each on 4 vCPUs (AMD EPYC), summing to 33 s.", "r²SCAN DFPT Γ-point phonons with their ground state, 3 runs (8 atoms, 5×5×5 k-mesh): 13 to 16 s each on 16 vCPUs (AMD EPYC), summing to 45 s.", "Together these used 14 vCPU-minutes."]}}